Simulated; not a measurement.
{"formula": "NaCaNpCl6", "space_group": "P-31c", "property": "refractive index and optical absorption", "method": {"name": "r²SCAN+rVV10 by independent particles, moved to HSE06's gap, without excitons, local fields, phonons or spin–orbit coupling", "program": "dft", "known_error": "We have no test on magnets, and in our tests on 54 other crystals with direct gaps over 1.2 eV, it missed the refractive index measured below the gap by 3% on average."}, "notes": ["In a magnet one shift for all transitions is crude, and those within an ion's own shell, which colour many such crystals, are missing. With Np, spin–orbit coupling could lower the edge by anything from almost nothing to about 1.2 eV, and no value from this spectrum is corrected for that. If p, d or f levels of Np form a band edge, spin–orbit coupling mixes them, which can brighten a weak or forbidden transition, though not one that parity forbids, and can shrink the spread between polarisations. r²SCAN+rVV10 misplaces the f levels of Np, so the transitions from or to them are unreliable.", "Spin–orbit coupling, which is left out, splits a partly filled f shell, and may change the gap and this spectrum markedly.", "The onsets share the error of HSE06's gap. We have no test on such magnets, and in our tests on four magnetic dioxides of actinides HSE06 missed the measured gap by 0.3 eV on average.", "The remaining notes are on the crystal's structure and ground state.", "A partly filled 5f shell has several states in r²SCAN, and a calculation can end in one that is up to 0.1 eV per atom above the lowest, with another gap and another ranking of the magnetic orders.", "The ground state's moments on neptunium are the spins alone, without the orbital moments that spin–orbit coupling brings. The real moments on neptunium, and their order, may be quite different, or they may vanish.", "r²SCAN puts the filled 5f levels of neptunium too high and the empty ones too low, so the real gap may be much wider than r²SCAN's, as it was by 1.5 to 2 eV in our tests of three dioxides.", "With spin–orbit coupling a gap in r²SCAN+rVV10 is usually too narrow, so it needn't be nearer the real one than the gap without.", "r²SCAN+rVV10 can choose the wrong magnetic order, or give one to a crystal that really has none."], "caution": "The crystal's structure or ground state is in some doubt; see the notes after the results.", "values": {"refractive_index_at_long_wavelengths": 1.68, "electronic_permittivity": 2.81, "refractive_index_at_589_nm": 1.7, "refractive_index_at_589_nm_by_polarisation": {"across c": 1.72, "along c": 1.66}, "birefringence_at_long_wavelengths": 0.049, "birefringence_at_589_nm": 0.056, "abbe_number": 43, "onset_of_direct_absorption_at_1_per_μm_eV": 4.89, "onset_above_band_gap_eV": 0.95, "onset_of_direct_absorption_at_10_per_μm_eV": 5.1, "direct_absorption_at_589_nm_per_μm": 0, "efficiency_of_an_ideal_solar_cell_0.5_μm_thick_by_direct_absorption_percent": 0.0}, "structure": {"cell": {"a": 7.039, "c": 11.773}, "sites": [["Na", "2b", 0, 0, 0], ["Ca", "2c", "1/3", "2/3", 0.25], ["Np", "2d", "2/3", "1/3", 0.25], ["Cl", "12i", -0.0032, 0.3404, 0.6264]], "relaxed_in": "r²SCAN+rVV10", "starting_structure": "a calculated one from the Alexandria database"}, "ground_state": {"method": "r²SCAN+rVV10", "program": "dft", "energy_above_hull_meV_per_atom": 69, "magnetic_order": "ferromagnetic", "kind_of_order_is_decided_in_this_method": false}, "notes_on_the_results": {"notes": ["Every transition is moved up by 1.95 eV, which makes the least direct gap 3.96 eV, as in HSE06. The band gap in HSE06 is 3.94 eV, and without phonons nothing is absorbed between the two.", "The transition across r²SCAN+rVV10's least direct gap, at Γ, is forbidden or nearly so: its Kane energy 2|p|²/m is under 0.01 eV. No transition at that point up to 3.0 eV higher has a mean Kane energy of 1 eV.", "Direct absorption that is under 1 per μm, but can still matter in a thick piece, begins at the least direct gap of 3.96 eV.", "Some polarisation reaches 1 per μm at 4.88 eV, and at 5.03 eV all of them do, a spread of 0.14 eV. By axis, it is first reached at 4.88 eV across c and 5.03 eV along c.", "Up to 11 eV, the mean ε₂, smoothed by 0.1 eV, has peaks of 1.5 at 5.3 eV and 3.5 at 8.8 eV.", "The remaining notes are on the crystal's structure and ground state.", "The magnetic order is undecided, since the lowest states are too close to rank with confidence. The spins lie 7.0 Å or more apart and hardly couple, so they would be paramagnetic at all but the lowest temperatures."]}, "run_times": {"this_property": ["HSE06 single point with band energies (18 atoms, 18 k-points, bands at 4 k-points, spin-polarised): 8.3 min on 16 vCPUs (Intel Xeon).", "HSE06 single point with band energies (18 atoms, 18 k-points, bands at 4 k-points, spin-polarised): 3.7 min on 32 vCPUs (Intel Xeon).", "PBEsol+U single point, 2 runs (18 atoms, 2×2×2 k-mesh, spin-polarised): 14 s to 2.8 min each on 4 vCPUs (Intel Xeon).", "PBEsol+U search for the lowest filling of the orbitals (18 atoms, 2×2×2 k-mesh, spin-polarised, light settings): 99 s on 4 vCPUs (Intel Xeon).", "r²SCAN+rVV10 single point with independent-particle optics, 2 runs (18 atoms, 81 k-points, spin-polarised): 69 s (1 k-point for the optics, 67 empty bands) and 15 min (124 empty bands, k·p interpolation between the k-points) on 16 vCPUs (Intel Xeon).", "Together these used 8.7 vCPU-hours."]}}